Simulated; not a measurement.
{"formula": "Cu2BeSiS4", "space_group": "I-42m", "property": "self-trapping of a carrier as a small polaron", "of": {"carrier": "hole"}, "method": {"name": "r²SCAN supercell at one k-point, searched from several distortions in PBEsol, with the carrier's self-interaction avoided by taking its energy from an orbital of the distorted, neutral cell and its forces from a run with a twentieth of it, and corrected for the cell's size", "program": "VASP 6.6.1, with our DFT code for the permittivities, and pydefect 0.10.1 for the correction", "known_error": "In 34 cases in oxides and halides, of which only three were free holes, it agreed with measurement on whether a carrier traps itself."}, "notes": ["A starting distortion around a single atom was calculated for Cu and S, and for no other element.", "The remaining notes are on the crystal's structure and ground state.", "r²SCAN puts Cu's and Ag's filled d levels too high, so such a compound's gap is typically 0.6 to 1.1 eV too narrow, and can close."], "caution": "The crystal's structure or ground state is in some doubt; see the notes after the results.", "values": {"trapping_energy_eV": 0.0}, "structure": {"cell": {"a": 5.005, "c": 10.596}, "sites": [["Cu", "4d", 0, 0.5, 0.25], ["Be", "2a", 0, 0, 0], ["Si", "2b", 0, 0, 0.5], ["S", "8i", 0.2493, 0.2493, 0.1158]], "relaxed_in": "r²SCAN", "starting_structure": "a calculated one, made by putting other elements into a structure from the Materials Project or the Crystallography Open Database and relaxing it with the learned potential PET-OMat"}, "ground_state": {"method": "r²SCAN", "program": "our DFT code", "energy_above_hull_meV_per_atom": 35, "magnetic_order": "none"}, "notes_on_the_results": {"notes": ["The supercell has 48 atoms, and its images lie 9.5 Å apart. In that cell, at one mean-value k-point, away from Γ, VASP relaxed six starting distortions with PBEsol, in which none bound the hole, and then the likeliest of them with r²SCAN. In r²SCAN, at that k-point, the undistorted cell's highest filled orbital is 65% on Cu and 35% on S, counting only what lies within spheres about the atoms.", "No self-trapped hole was found. Held on and around one Cu (one with 4 S neighbours), it costs 0.18 eV more than a free hole at the valence-band top, and is on the verge of spreading out. So the trapping energy is given as 0. A large polaron, wider than the cell, isn't ruled out.", "The remaining notes are on the crystal's structure and ground state.", "The crystal lies 35 meV per atom above another structure of this formula, one from our own calculations in space group I-4."]}, "run_times": {"this_property": ["Our DFT code, r²SCAN single point (8 atoms, 75 k-points): 7 s on 4 vCPUs (AMD EPYC).", "Our DFT code, r²SCAN DFPT Γ-point phonons, permittivity and Born charges with their ground state (8 atoms, 128 k-points, further k-points of its own for the field's response): 20 s on 16 vCPUs (AMD EPYC).", "pydefect, finite-size charge corrections: 3 s on 4 vCPUs (AMD EPYC)."]}}